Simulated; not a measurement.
{"formula": "Nb2Cr3Al", "space_group": "R-3m", "property": "electric field gradients and quadrupole couplings", "method": {"name": "r²SCAN", "program": "dft", "known_error": "In our tests on 74 crystals, 83 quadrupole couplings of various elements lay typically 10% from the measured ones, and within 25% four times in five, though small ones can be far off."}, "notes": ["The gradients are for atoms at rest. Vzz is the tensor's principal value of largest size. A coupling is the size of eQVzz/h, for the isotope's tabulated quadrupole moment Q (Stone, IAEA, INDC(NDS)-0833, 2021).", "The remaining notes are on the crystal's structure and ground state.", "r²SCAN puts the magnetic metals Cr, Fe and Co too low in energy beside many of their compounds, so one that has been made can seem unstable, most of all where that element is among its competing phases."], "caution": "Some of these results are doubtful; see the notes after them.", "structure": {"cell": {"a": 4.816, "c": 12.647}, "sites": [["Nb", "6c", 0, 0, 0.3778], ["Cr", "9d", 0.5, 0, 0.5], ["Al", "3a", 0, 0, 0]], "relaxed_in": "r²SCAN", "starting_structure": "a calculated one from the Alexandria database"}, "values": {"sites": {"Nb": {"Vzz_1e21_V_per_m2": -0.81, "asymmetry": 0.0, "isotope": "93Nb", "quadrupole_coupling_size_MHz": 6.26, "highest_NQR_line_MHz": 1.04}, "Cr": {"Vzz_1e21_V_per_m2": 2.66, "asymmetry": 0.03, "isotope": "53Cr", "quadrupole_coupling_size_MHz": 9.64, "highest_NQR_line_MHz": 4.82}, "Al": {"Vzz_1e21_V_per_m2": -1.67, "asymmetry": 0.0, "Vzz_axis": "along c", "isotope": "27Al", "quadrupole_coupling_size_MHz": 5.9, "highest_NQR_line_MHz": 1.77}}}, "ground_state": {"method": "r²SCAN", "program": "dft", "energy_above_hull_meV_per_atom": 142, "magnetic_order": "none"}, "notes_on_the_results": {"notes": ["By Löwdin's projections, Al's p orbital along the axis of Vzz holds 0.86 electrons, and the two across it 0.82 each on average. These counts move charge from anions to cations, so they compare only between sites with like neighbours, and to about 0.03 electron. In our tests an imbalance of under 0.2 electron followed the gradient poorly.", "At Nb and Cr, a coarser mesh of k-points may change the gradient by up to a quarter, or by 0.04 × 10²¹ V/m² where it is small."]}, "run_times": {"this_property": ["r²SCAN single point with electric field gradients (6 atoms, 17×17×17 k-mesh): 9 s on 16 vCPUs (AMD EPYC).", "r²SCAN single point with electric field gradients (6 atoms, 13×13×13 k-mesh): 13 s on 4 vCPUs (AMD EPYC).", "r²SCAN single point (6 atoms, 10×10×10 k-mesh): 13 s on 4 vCPUs (AMD EPYC).", "Together these used 4.1 vCPU-minutes."]}}